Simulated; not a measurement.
{"formula": "NaInP2O7", "space_group": "P2_1/c", "property": "electronic permittivity and Born charges", "method": {"name": "HSE06 perturbation theory, with the ions held, on the structure from r²SCAN", "program": "dft", "known_error": "In our tests of HSE06 on 19 crystals without moments, the electronic permittivity was typically 2% from the measured one, and at worst 35% too low."}, "notes": ["The indices and the reflectance, at normal incidence, hold well below the gap and above the vibrations, and the polarisability is by Clausius and Mossotti's relation. A single permittivity is a mean over directions, and the single index and the reflectance follow from the mean electronic permittivity. The principal indices are listed lowest first, and the birefringence is their spread.", "Tensors have x along a and y in the plane of a and b, and a Born tensor is that of the atom at its site's listed position, with a row for each direction of the field. An element's sites are numbered in the structure's order.", "The structure's stability wasn't tested in HSE06.", "The remaining notes are on the crystal's structure and ground state.", "The gap in r²SCAN is typically 20 to 30% too narrow, by our tests."], "structure": {"cell": {"a": 7.51, "b": 8.166, "c": 9.863, "beta": 112.19}, "sites": [["Na", "4e", 0.2163, 0.0199, 0.215], ["In", "4e", 0.2458, 0.0037, 0.7498], ["P", "4e", 0.1727, 0.7169, 0.9532], ["P", "4e", 0.4253, 0.2481, 0.0386], ["O", "4e", 0.0405, 0.5881, 0.8573], ["O", "4e", 0.1237, 0.609, 0.3937], ["O", "4e", 0.2, 0.7134, 0.1138], ["O", "4e", 0.3216, 0.2246, 0.8747], ["O", "4e", 0.3233, 0.1284, 0.5954], ["O", "4e", 0.371, 0.6661, 0.9356], ["O", "4e", 0.4686, 0.0885, 0.1259]], "relaxed_in": "r²SCAN", "starting_structure": "a measured one from the Crystallography Open Database"}, "values": {"electronic_permittivity": 2.55, "refractive_index": 1.6, "principal_refractive_indices": [1.586, 1.596, 1.609], "birefringence": 0.023, "reflectance_below_the_gap": 0.053, "electronic_polarisability_Å3_per_formula_unit": 11.4, "electronic_permittivity_tensor": [[2.51, 0, -0.01], [0, 2.55, 0], [-0.01, 0, 2.59]], "born_charges_e": [{"site": "Na", "mean": 1.16, "tensor": [[1.17, 0.01, -0.04], [0.01, 1.19, -0.02], [-0.05, 0.07, 1.13]]}, {"site": "In", "mean": 3.5, "tensor": [[3.27, 0.03, -0.05], [0, 3.48, -0.46], [0.12, 0.28, 3.73]]}, {"site": "P1", "mean": 3.55, "tensor": [[3.59, 0.52, 0.01], [0.44, 3.44, -0.37], [-0.01, -0.12, 3.63]]}, {"site": "P2", "mean": 3.55, "tensor": [[3.6, -0.29, 0.19], [-0.27, 3.5, 0.38], [-0.23, -0.01, 3.54]]}, {"site": "O1", "mean": -1.71, "tensor": [[-1.83, -0.79, -0.71], [-0.53, -1.66, -0.55], [-0.48, -0.51, -1.63]]}, {"site": "O2", "mean": -1.65, "tensor": [[-1.37, 0.23, 0.15], [0.18, -2.1, -0.63], [0.15, -0.59, -1.49]]}, {"site": "O3", "mean": -1.65, "tensor": [[-1.11, -0.15, 0.39], [-0.15, -1.39, 0.44], [0.3, 0.37, -2.44]]}, {"site": "O4", "mean": -1.66, "tensor": [[-1.05, -0.01, -0.24], [-0.02, -1.52, -0.56], [-0.12, -0.44, -2.4]]}, {"site": "O5", "mean": -1.72, "tensor": [[-1.82, -0.85, 0.56], [-0.77, -1.86, 0.52], [0.56, 0.46, -1.47]]}, {"site": "O6", "mean": -1.77, "tensor": [[-3.13, -0.21, -0.07], [-0.36, -1.18, -0.05], [-0.04, -0.01, -1.01]]}, {"site": "O7", "mean": -1.6, "tensor": [[-1.32, 0.2, -0.19], [0.21, -1.9, 0.53], [-0.19, 0.52, -1.58]]}]}, "ground_state": {"method": "r²SCAN", "program": "dft", "energy_above_hull_meV_per_atom": 0, "magnetic_order": "none"}, "run_times": {"this_property": ["HSE06 single point (44 atoms, 6 k-points): 28 s on 16 vCPUs (Intel Xeon).", "HSE06 DFPT permittivity and Born charges with their ground state (44 atoms, 6 k-points, further k-points of its own for the field's response): 4.1 min on 16 vCPUs (Intel Xeon).", "Together these used 73 vCPU-minutes."]}}